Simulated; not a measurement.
{"formula": "Rh2CuSb", "space_group": "Fm-3m", "property": "Bader charges", "method": {"name": "r²SCAN, with Bader's analysis of the density", "program": "our DFT code", "known_error": "In our tests on over 100 crystals, our DFT code's and VASP's mean charges of an element differed by 0.01 e in the median, and by about 0.3 e at most, in perchlorates, where our DFT code's match a calculation with all the electrons."}, "notes": ["A Bader charge is not an oxidation state: in a salt it's usually smaller, and in an alloy it also counts how the atoms share the space.", "Our own script averages the atoms' charges, and gives any maximum of the density on a bond between two like atoms of a non-metal or metalloid to those atoms.", "Electrons between the atoms, as in an electride, count as an atom's unless the density has a maximum there.", "The values leave out spin–orbit coupling."], "caution": "The crystal's structure or ground state is in some doubt; see the notes after the results.", "structure": {"cell": {"a": 6.164}, "sites": [["Rh", "8c", 0.25, 0.25, 0.25], ["Cu", "4a", 0, 0, 0], ["Sb", "4b", 0.5, 0.5, 0.5]], "relaxed_in": "r²SCAN", "starting_structure": "a calculated one from the Materials Project"}, "values": {"mean_charges_e": {"Rh": -0.45, "Cu": 0.25, "Sb": 0.64}, "mean_basin_volumes_Å3": {"Rh": 15.9, "Cu": 10.9, "Sb": 15.8}}, "ground_state": {"method": "r²SCAN", "program": "our DFT code", "energy_above_hull_meV_per_atom": 22, "magnetic_order": "ferromagnetic", "kind_of_order_is_decided_in_this_method": false}, "notes_on_the_results": {"notes": ["The remaining notes are on the crystal's structure and ground state.", "The crystal lies 22 meV per atom above another structure of this formula, one from OQMD in space group I4/mmm.", "The magnetic order is undecided, since the lowest states are too close to rank with confidence. DFT often gives a metal weak moments that the real one lacks, so this one's may not be real."]}, "run_times": {"this_property": ["Our DFT code, r²SCAN single point with Bader charges (4 atoms, 15×15×15 k-mesh, spin-polarised): 48 s on 4 vCPUs (AMD EPYC)."]}}